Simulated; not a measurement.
{"formula": "Si2BP", "space_group": "I-42d", "property": "spin–orbit splittings at the band edges", "method": {"name": "r²SCAN with spin–orbit coupling", "program": "dft", "known_error": "In our tests on 11 semiconductors with no atom heavier than tellurium, r²SCAN's split-off energies were typically 5% under the measured ones (in Carrier and Wei, arXiv:cond-mat/0403409), while its gaps are usually too narrow, and its spin splittings have had only one test against measurement (Sakano et al., arXiv:1205.3005)."}, "notes": ["The bands, and so the gap, were made self-consistent with spin–orbit coupling, with no atom moved."], "structure": {"cell": {"a": 4.966, "c": 9.863}, "sites": [["Si", "8d", 0.2011, 0.25, 0.125], ["B", "4a", 0, 0, 0], ["P", "4b", 0, 0, 0.5]], "relaxed_in": "r²SCAN", "starting_structure": "a calculated one from the Alexandria database"}, "values": {"r²SCAN_gap_without_the_coupling_eV": 0.55, "r²SCAN_gap_with_the_coupling_eV": 0.54, "valence_top_at": "Γ", "conduction_bottom_at": "Γ", "valence_spin_splitting_meV": 0, "valence_spin_splitting_coefficient_α_eV_Å": "under 0.05", "conduction_spin_splitting_meV": 0, "conduction_spin_splitting_coefficient_α_eV_Å": "under 0.05"}, "ground_state": {"method": "r²SCAN", "program": "dft", "energy_above_hull_meV_per_atom": 38, "magnetic_order": "none"}, "notes_on_the_results": {"notes": ["Without the coupling, the valence edge at Γ has three levels within 181 meV. With it, the second pair of levels there lies 21 meV lower than the first, and the third 195 meV lower. The closest fit to one threefold level has a split-off energy of 35 meV. That doesn't count as a value, since unrelated levels can fit so small an energy by chance.", "Without the coupling, the conduction edge isn't a threefold level that lies clear of the other bands, so it gets no split-off energy.", "Spins at the valence edge: the band's two branches lie within 1 meV of each other. Near Γ they have no splitting that is linear in k, or one with a coefficient under 0.05 eV Å.", "Spins at the conduction edge: the band's two branches lie within 1 meV of each other. Near Γ they have no splitting that is linear in k, or one with a coefficient under 0.05 eV Å.", "The remaining notes are on the crystal's structure and ground state.", "At its size, the gap in r²SCAN is typically 20 to 40% too narrow, by our tests, and can be under half the real one."]}, "run_times": {"this_property": ["r²SCAN+SOC single point with band energies (8 atoms, 128 k-points, with a search for the band edges): 19 s on 16 vCPUs (Intel Xeon)."]}}